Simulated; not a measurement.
{"formula": "Ba2TaN3", "space_group": "C2/c", "property": "relaxed structure and formation energy", "method": {"name": "r²SCAN", "program": "dft", "known_error": "On compounds other than oxides and halides in our tests, it missed measured formation enthalpies by 0.06 eV per atom and volumes by 1.6% on average. Its competing phases and elements may have used any of our builds. Put on one zero, their energies agreed within 0.13 meV per atom in nine of ten, but about one magnetic run in fifty ended in another state."}, "notes": ["A learned potential took the relaxation's first steps, and DFT finished it. No distortion of lower symmetry was looked for, except any that an order of spins or orbitals brings, so the crystal may be unstable against one.", "The values with spin–orbit coupling rest on a further run, with no atom moved. All the others leave it out.", "The hull is built from a list of measured and predicted phases of these elements, in the same method. Most of those were relaxed by a learned potential and then loosely by DFT, which in a few left the potential's cell as it was.", "In our tests the cohesive energies of 22 transition metals missed by 0.4 eV per atom on average, and a compound carries its elements' errors in proportion.", "A label such as Ba1 counts that element's sites, in the structure's order.", "The formation energy is relative to bcc Ba, bcc Ta and N₂ molecules.", "One of its competing phases is an azide, and r²SCAN makes azides too stable beside N₂. In our tests without dispersion, 11 metal azides all came out below their measured formation enthalpies (Gray and Waddington, 1956, Proc. R. Soc. Lond. A 235, 106), by 0.5 to 1.1 eV for each N₃ group. So an azide can seem stable though the real one would release energy by giving off N₂.", "The gap in r²SCAN is typically 20 to 30% too narrow, by our tests."], "values": {"formation_energy_eV_per_atom": -1.321, "energy_above_hull_meV_per_atom": 0, "cohesive_energy_eV_per_atom": 5.72, "band_gap_eV": 2.38, "gap_is_direct": false, "least_direct_gap_eV": 2.4, "density_g_per_cm3": 6.79, "volume_Å3_per_atom": 20.27, "magnetic_order": "none", "formation_energy_with_spin_orbit_eV_per_atom": -1.32, "band_gap_with_spin_orbit_eV": 2.37, "least_direct_gap_with_spin_orbit_eV": 2.37, "dimensions_of_bonding": 3, "is_polar": false, "nearest_neighbours_Å": {"Ta–N": 1.91, "Ba–N": 2.77}, "neighbours": {"Ba1": "7 N at 2.79 to 3.30 Å", "Ba2": "7 N at 2.77 to 3.56 Å and 1 Ta at 3.45 Å [1 more N at 3.73 Å]", "Ta": "4 N at 1.91 to 1.98 Å, 6 Ba at 3.45 to 3.70 Å and 1 Ta at 3.67 Å [TaN₄ tetrahedron, angles 106 to 113°]", "N1": "2 Ta at 1.97 Å (173° apart) and 4 Ba (2 at 3.01 and 2 at 3.21 Å)", "N2": "2 Ta at 1.98 Å (136° apart) and 4 Ba (2 at 2.90 and 2 at 3.56 Å)", "N3 and N4": "1 Ta at 1.91 to 1.92 Å and 5 Ba at 2.77 to 3.49 Å"}, "shortest_distances_of_other_pairs_Å": {"Ba–Ba": 3.79}, "lowest_mixture_of_other_formulas": [{"formula": "Ba3TaN3", "space_group": "P6_3/m", "share_of_atoms": 0.389, "formation_energy_eV_per_atom": -0.968, "structure_is_from": "the Materials Project"}, {"formula": "Ba9Ta2(N3)N9", "space_group": "P-1", "share_of_atoms": 0.319, "formation_energy_eV_per_atom": -0.959, "structure_is_from": "the Materials Project"}, {"formula": "BaTa2N4", "space_group": "Pa-3", "share_of_atoms": 0.292, "formation_energy_eV_per_atom": -1.309, "structure_is_from": "the Materials Project"}], "energy_above_that_mixture_meV_per_atom": -256}, "structure": {"cell": {"a": 6.171, "b": 11.853, "c": 13.303, "beta": 91.19}, "sites": [["Ba", "8f", 0.2435, 0.1141, 0.4238], ["Ba", "8f", 0.2495, 0.1977, 0.859], ["Ta", "8f", 0.2403, 0.4972, 0.3336], ["N", "4e", 0, 0.0072, 0.25], ["N", "4e", 0, 0.5599, 0.25], ["N", "8f", 0.1911, 0.3428, 0.3713], ["N", "8f", 0.2255, 0.0903, 0.0503]], "relaxed_in": "r²SCAN", "before_relaxation": {"source": "a calculated one from the Materials Project", "space_group": "C2/c", "cell": {"a": 6.196, "b": 11.924, "c": 13.368, "beta": 91.08}, "sites": [["Ba", "8f", 0.2438, 0.1135, 0.4233], ["Ba", "8f", 0.2492, 0.1975, 0.859], ["Ta", "8f", 0.2411, 0.4963, 0.3336], ["N", "4e", 0, 0.0074, 0.25], ["N", "4e", 0, 0.5564, 0.25], ["N", "8f", 0.1958, 0.342, 0.3709], ["N", "8f", 0.2276, 0.0897, 0.0506]]}}, "notes_on_the_results": {"notes": ["Through its 7 N, Ba1 shares a face with 1 Ba, edges with 8 Ba and 4 Ta, and corners with 7 Ba and 1 Ta. Through its 7 N, Ba2 shares faces with 2 Ba, edges with 7 Ba and 3 Ta, and corners with 5 Ba and 3 Ta. Through its 4 N, Ta shares edges with 7 Ba, and corners with 4 Ba and 2 Ta (Ta–N–Ta 136 to 173°).", "Another structure of this formula, one built by analogy with a form of Ba₂VN₃, in space group Cmce, lies 4 meV per atom above the crystal, which counts as a tie, and has nearly the same volume.", "The relaxed crystal is itself among the listed phases, one from the Materials Project, and the Materials Project or the COD lists a sample in its space group.", "No moments survive from a start with parallel spins.", "The band gap is indirect, from a point near k = (0.08, 1, 0.03) to a point near k = (0, 0.77, 0). At their nearest, the two edges' k-points lie 0.15 Å⁻¹ apart. The least direct gap lies at a point near k = (0, 0.78, 0). Here k is in the reciprocal axes of the conventional cell."]}, "run_times": {"relaxation_and_ground_state": ["r²SCAN single point, 2 runs (24 atoms): 10 s (24 k-points, spin-polarised) and 14 s (108 k-points) on 16 vCPUs (AMD EPYC).", "r²SCAN single point (24 atoms, 16 k-points): 10 s on 4 vCPUs (AMD EPYC).", "r²SCAN relaxation (24 atoms, 24 k-points, 6 steps): 10 s on 16 vCPUs (AMD EPYC).", "r²SCAN single point with band energies, 3 runs (24 atoms, 24 k-points): from 8 s (bands at 15 k-points) to 12 s (bands at 50 k-points) on 16 vCPUs (AMD EPYC), summing to 29 s.", "r²SCAN+SOC single point with band energies (24 atoms, 16 k-points, bands at 12 k-points): 20 s on 16 vCPUs (AMD EPYC).", "Together these used 23 vCPU-minutes."]}}